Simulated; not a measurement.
{"formula": "LaY3Sc4O12", "space_group": "Pm", "property": "Seebeck coefficient against doping and temperature", "of": {"carriers": "holes"}, "method": {"name": "Boltzmann equation at a constant relaxation time, on HSE06's bands with spin–orbit coupling, as our own script fitted them to its levels and r²SCAN's", "program": "The DFT code and BoltzTraP2 26.3.1", "known_error": "In our only tests with gaps over 1 eV in r²SCAN, on three oxides and TiCoSb, whose gaps reach 2.2 eV, it fell short of all 14 measured coefficients, typically by a third."}, "notes": ["BoltzTraP2 interpolated the bands from 176 k-points that symmetry leaves distinct, and misses further points near the edges by about 1 meV.", "Each mass is that of one parabolic band with as many holes and the same conductivity or Seebeck coefficient.", "The values without an axis are for grains of all orientations side by side. In so low a symmetry the axes are the conductivity's principal ones, which are found anew at each doping and temperature.", "While one sign of carrier conducts, the coefficient depends on how the relaxation time changes with energy, and not on its length. The second set of values has scattering in proportion to the density of states, which in doped crystals missed measurements by more, nearly always falling short, and sometimes had the wrong sign.", "Doping only moves the Fermi level in the static crystal's bands, which is crude at 10²¹ per cm³. Phonon drag and polarons are left out, and whether the crystal can be so doped or so heated isn't calculated.", "The remaining notes are on the crystal's structure and ground state.", "The gap in r²SCAN is typically 20 to 30% too narrow, by our tests."], "caution": "Some of these results are doubtful; see the notes after them.", "structure": {"cell": {"a": 5.485, "b": 7.959, "c": 5.741, "beta": 90.03}, "sites": [["La", "1a", -0.0026, 0, -0.0031], ["Y", "1a", 0.4645, 0, 0.5071], ["Y", "1b", 0.5029, 0.5, 0.3874], ["Y", "1b", 0.9655, 0.5, 0.8802], ["Sc", "2c", 0.4833, 0.255, 0.9462], ["Sc", "2c", 0.9872, 0.2538, 0.4437], ["O", "1a", 0.5825, 0, 0.8931], ["O", "1a", 0.8588, 0, 0.4116], ["O", "1b", 0.115, 0.5, 0.5], ["O", "1b", 0.3539, 0.5, 0.0059], ["O", "2c", 0.1847, 0.1944, 0.7431], ["O", "2c", 0.3008, 0.1888, 0.2579], ["O", "2c", 0.6844, 0.3206, 0.645], ["O", "2c", 0.7941, 0.3178, 0.139]], "relaxed_in": "r²SCAN", "starting_structure": "a calculated one from the Materials Project"}, "values": {"net_doping_per_cm3": [1e+18, 1e+19, 1e+20, 1e+21], "seebeck_coefficient_microvolt_per_K": {"300 K": [582, 386, 207, 98], "600 K": [730, 532, 338, 168], "900 K": [800, 602, 405, 216]}, "seebeck_coefficient_with_scattering_by_density_of_states_microvolt_per_K": {"300 K": [490, 294, 113, -18], "600 K": [622, 424, 229, 55], "900 K": [699, 501, 304, 116]}, "seebeck_coefficient_by_axis_microvolt_per_K": {"best conducting": {"300 K": [569, 372, 189, 68], "600 K": [702, 504, 310, 139], "900 K": [772, 574, 376, 188]}, "second": {"300 K": [615, 420, 249, 139], "600 K": [777, 580, 384, 205], "900 K": [836, 638, 440, 247]}, "third": {"300 K": [614, 419, 246, 137], "600 K": [767, 569, 374, 193], "900 K": [826, 628, 430, 238]}}, "conductivity_over_relaxation_time_1e18_per_ohm_m_s": {"300 K": [0.017, 0.17, 1.5, 8.5], "600 K": [0.0078, 0.077, 0.75, 5.7], "900 K": [0.0047, 0.047, 0.46, 4.0]}, "conductivity_over_relaxation_time_by_axis_1e18_per_ohm_m_s": {"best conducting": {"300 K": [0.036, 0.36, 3.1, 14], "600 K": [0.014, 0.14, 1.3, 9.1], "900 K": [0.0075, 0.074, 0.73, 6.0]}, "second": {"300 K": [0.0078, 0.077, 0.72, 6.2], "600 K": [0.0053, 0.052, 0.52, 4.6], "900 K": [0.0039, 0.039, 0.38, 3.6]}, "third": {"300 K": [0.0063, 0.062, 0.58, 4.8], "600 K": [0.004, 0.04, 0.39, 3.4], "900 K": [0.0028, 0.028, 0.28, 2.6]}}, "fermi_level_below_the_valence_band_top_eV": {"300 K": [-0.11, -0.05, 0.02, 0.11], "600 K": [-0.31, -0.19, -0.07, 0.06], "900 K": [-0.55, -0.37, -0.19, 0.0]}, "conductivity_mass_in_electron_masses": {"300 K": [1.7, 1.7, 1.9, 3.3], "600 K": [3.6, 3.6, 3.8, 4.9], "900 K": [6.0, 6.0, 6.1, 7.0]}, "seebeck_mass_in_electron_masses": {"300 K": [2.0, 2.0, 2.2, 3.5], "600 K": [3.1, 3.1, 3.2, 3.6], "900 K": [3.6, 3.6, 3.6, 3.7]}, "highest_power_factor_over_relaxation_time_1e10_W_per_m_K2_s": {"300 K": 8.2, "600 K": 16, "900 K": 19}, "doping_at_that_power_factor_per_cm3": {"300 K": 1e+21, "600 K": 1e+21, "900 K": 1e+21}, "seebeck_coefficient_at_that_power_factor_microvolt_per_K": {"300 K": 100, "600 K": 168, "900 K": 216}, "gap_of_these_bands_eV": 6.13}, "ground_state": {"method": "r²SCAN", "program": "dft", "energy_above_hull_meV_per_atom": 20, "magnetic_order": "none"}, "notes_on_the_results": {"notes": ["The bands are r²SCAN's, corrected by a fit to HSE06's own levels at 52 k-points. Near the edges the fit misses a point that is left out of it by about 9 meV, on average.", "The bands have a gap of 6.13 eV, against a gap of 4.84 eV in r²SCAN with spin–orbit coupling. HSE06 places f bands only roughly, so these results would be unreliable if the narrow f bands of La lay near a band edge, which this calculation doesn't tell.", "Within 0.3 eV of their top, the valence bands have maxima at Γ (one valley), at Γ (one valley, 0.11 eV lower), at a point near k = (0.21, 0, −0.13) (2 valleys, in one spin–orbit branch, 0.12 eV lower), at a point near k = (0, 0.21, 0.5) (2 valleys, in one spin–orbit branch, 0.15 eV lower) and further off at other points. Here k is in the reciprocal axes of the conventional cell. Valleys with a barrier of under 15 meV between them count as one. Where the coupling parts the spins, a valley that is named for a point may lie beside it.", "The highest power factor is sought among the dopings of 10¹⁷ to 10²¹ per cm³ that give the coefficient the carriers' own sign, and leave the Fermi level within 0.5 eV of the gap. At 600 and 900 K it is still rising at one of those limits."]}, "run_times": {"this_property": ["r²SCAN+SOC single point with band energies, 7 runs (20 atoms, 36 k-points): from 14 s (bands at 12 k-points) to 87 s (bands at 51 k-points) on 16 vCPUs, summing to 5.8 min.", "Gaussian-process model of a hybrid's correction to the bands, 4 runs: 2 to 3 s each on 4 vCPUs (AMD EPYC), summing to 10 s.", "HSE06+SOC single point with band energies, 6 runs (20 atoms, 3×3×3 k-mesh, light settings): from 64 s to 4.4 min (both of those: bands at 6 k-points) on 32 vCPUs, summing to 16 min.", "BoltzTraP2, band interpolation and Boltzmann transport (20 atoms, 46 bands, 176 irreducible k-points): 14 s on 4 vCPUs (AMD EPYC).", "BoltzTraP2, band interpolation and search for valleys (20 atoms, 46 bands, 176 irreducible k-points): 5 s on 4 vCPUs (AMD EPYC).", "Together these used 9.8 vCPU-hours."]}}